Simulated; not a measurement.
{"formula": "Cu6Fe2SnS8", "space_group": "P-4m2", "property": "magnetocrystalline anisotropy and orbital moments", "method": {"name": "r²SCAN with spin–orbit coupling, in the projected form, by second variation", "program": "dft", "known_error": "On insulators with first-row d³ or high-spin d⁵ ions in our tests, it missed the measured anisotropy by up to 0.35 meV per magnetic atom. On eight of those in the DFT code, second variation missed by up to 0.13 meV, which was half of that crystal's measured value, and gave the wrong sign for one with a tiny anisotropy. r²SCAN has no unique form for spins that can tilt. On 60 random magnets with small cells, in the DFT code but with older PAW data and coarser k-meshes, the spin–orbit part in its multicollinear form, which we trust less, differed from the projected form's by a median of 21%, and had the other sign for 6. In the projected form, second variation came within 10% of self-consistent runs for 56 of the 58 of those that had both."}, "notes": ["The anisotropy is for 0 K, and includes the dipolar energy. We haven't tested the orbital moments against measurements.", "The remaining notes are on the crystal's structure and ground state.", "r²SCAN can choose the wrong magnetic order, or give one to a crystal that really has none."], "caution": "Some of these results are doubtful; see the notes after them.", "values": {"anisotropy_constant_MJ_per_m3": -0.24, "anisotropy_energy_meV_per_magnetic_atom": -0.23, "easy_plane_at_right_angles_to": "c", "direction_is_clear_of_the_known_error": false, "orbital_moments_μB": {"spins along c": {"Cu2": 0.0, "Fe1": 0.022, "Fe2": 0.042}, "spins along a": {"Cu2": 0.002, "Fe1": 0.033, "Fe2": 0.039}}}, "structure": {"cell": {"a": 7.556, "c": 5.341}, "sites": [["Cu", "2g", 0, 0.5, 0.5033], ["Cu", "4h", 0.2515, 0.2515, 0], ["Fe", "1a", 0, 0, 0], ["Fe", "1d", 0, 0, 0.5], ["Sn", "1c", 0.5, 0.5, 0.5], ["S", "4j", 0.2427, 0, 0.251], ["S", "4k", 0.2359, 0.5, 0.2419]], "relaxed_in": "r²SCAN", "starting_structure": "a measured one from the Crystallography Open Database"}, "ground_state": {"method": "r²SCAN", "program": "dft", "energy_above_hull_meV_per_atom": 9, "magnetic_order": "ferrimagnetic"}, "notes_on_the_results": {"notes": ["In the calculated order, spins are opposed in all of the Fe1–Fe2 pairs at 2.67 Å. An element's sites are numbered as they come in the structure. The real crystal's pattern can be another.", "Spin–orbit coupling is added to the collinear state by second variation. In r²SCAN the spin moments within atomic spheres are Fe1 2.99, Fe2 −3.15 μB. Without spin–orbit coupling, and on a rough k-mesh, the gap is about 0.3 eV.", "The spins come out lying in the plane at right angles to c. Along c they cost 0.232 meV per magnetic atom more, so K = −0.244 MJ/m³, to within about 0.007 from the k-points and their smearing. In our tests on insulators semilocal functionals have missed by as much as this K, so which direction is easiest is in some doubt.", "In meV per magnetic atom, the energy along a less that along c is made of −0.159 from spin–orbit coupling in second variation and −0.073 from the dipolar fields between the atoms (without a sample's shape). Half the change in each element's spin–orbit energy is Cu −0.093, Fe −0.055, Sn −0.006, S +0.001. That splits what two elements cause together equally between them, and would add up to the first part if second order were exact.", "Orbital moments are means over a site's atoms, projected on orthogonalised (Löwdin) atomic orbitals, in second variation, and positive where parallel to the atom's spin.", "The dipolar part is summed over the spin density of the run without spin–orbit coupling. It leaves out each atom's field on itself, taking an atom to be all the points that lie nearest to it.", "In its projected form, r²SCAN sees the spin density only along the direction that is being tested, so a tilt of the spins away from that direction has no exchange field.", "The finest k-mesh has 432 points, with a smearing of 0.05 eV. The directions are compared by their free energies at that smearing. The PAW data and the cutoff, of 561 eV, are the defaults of the DFT code.", "The remaining notes are on the crystal's structure and ground state.", "Calculated moments can open a gap as narrow as this crystal's in one that is really a metal, as r²SCAN's do in TaSe₂, though a real gap may also be wider."]}, "run_times": {"this_property": ["r²SCAN single point (17 atoms, 54 k-points, spin-polarised): 92 s on 4 vCPUs (Intel Xeon).", "NumPy and SciPy, dipolar sum over the spin density: 41 s on 4 vCPUs (Intel Xeon).", "r²SCAN single point with force-theorem magnetic anisotropy, continued from the converged state (17 atoms, 54 k-points, 432-point k-mesh for the non-self-consistent bands, spin-polarised): 14 min on 4 vCPUs (Intel Xeon).", "Together these used 65 vCPU-minutes."]}}